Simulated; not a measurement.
{"formula": "C9H6O2", "space_group": "P-1", "property": "orbital make-up of the electronic states", "method": {"name": "r²SCAN+rVV10, with Löwdin's projections of the states", "program": "our DFT code", "known_error": "In our tests on 61 crystals, our DFT code and VASP agreed within 0.05 eV on a centre and 1 point on a share nine times in ten, but another choice of orbitals often changes a share by 10 to 60% of itself, and typically moves a centre by 0.1 eV, or by 0.3 for an early metal's d and 0.7 for a metal's p."}, "notes": ["Our DFT code projects the states on free atoms' orbitals, made orthogonal by Löwdin's method, and our own script averages over energy, so counts and shares are approximate.", "A shell's centre is the mean energy of the middle 80% of its filled states, over all its element's atoms, and its marks are the means around their 10% and 90% points. Its count includes its share of the bonds, so a formally empty shell has one too.", "Energies are from the valence-band top, and states are counted down to −12 eV. A shell may have gaps between its marks, so its centre is a mean and needn't be a level. Weight in a distant band can pull a mark far out, and the centre too.", "The shares of the highest filled and the lowest empty state are means over any states that are degenerate with them. Those within 0.3 eV can differ, since a flatter band nearby can outweigh that state.", "The rest of the states lies in shells that aren't named, such as most elements' outer s, or in no orbital, as between the atoms.", "The remaining notes are on the crystal's structure and ground state.", "In a crystal of molecules, the gap in r²SCAN+rVV10 was typically 35 to 45% narrower than by G₀W₀ in our tests."], "caution": "Some of these results are doubtful; see the notes after them.", "values": {"filled_shells": {"C 2p": {"electrons_per_atom": 2.7, "centre_eV": -4.61, "lower_mark_eV": -9.4, "upper_mark_eV": -1.0}, "H 1s": {"electrons_per_atom": 0.6, "centre_eV": -6.4, "lower_mark_eV": -10.1, "upper_mark_eV": -3.4}, "O 2p": {"electrons_per_atom": 4.6, "centre_eV": -4.6, "lower_mark_eV": -8.7, "upper_mark_eV": -1.9}}, "shares_within_0.3_eV_of_the_valence_band_top_percent": {"C 2p": 99, "O 2p": 1}, "shares_within_0.3_eV_of_the_conduction_band_bottom_percent": {"C 2p": 79, "O 2p": 17, "the rest": 4}, "shares_of_the_highest_filled_state_percent": {"C 2p": 99, "O 2p": 1}, "shares_of_the_lowest_empty_state_percent": {"C 2p": 81, "O 2p": 16, "the rest": 3}}, "structure": {"cell": {"a": 3.694, "b": 8.058, "c": 11.713, "alpha": 102.3, "beta": 95.64, "gamma": 100.88}, "sites": [["C", "2i", 0.1245, 0.5078, 0.281], ["C", "2i", 0.1422, 0.4534, 0.1615], ["C", "2i", 0.1918, 0.4027, 0.3567], ["C", "2i", 0.2304, 0.2924, 0.1162], ["C", "2i", 0.2634, 0.2393, 0.9948], ["C", "2i", 0.299, 0.1958, 0.8921], ["C", "2i", 0.2765, 0.2414, 0.3124], ["C", "2i", 0.2961, 0.1863, 0.1925], ["C", "2i", 0.3589, 0.1302, 0.392], ["H", "2i", 0.0571, 0.6326, 0.315], ["H", "2i", 0.0902, 0.5361, 0.1027], ["H", "2i", 0.1846, 0.4448, 0.4503], ["H", "2i", 0.3366, 0.1538, 0.8021], ["H", "2i", 0.3648, 0.0623, 0.1583], ["H", "2i", 0.3987, 0.1116, 0.5531], ["O", "2i", 0.3128, 0.188, 0.5023], ["O", "2i", 0.4672, 0.9941, 0.3581]], "relaxed_in": "r²SCAN+rVV10", "starting_structure": "a measured one from the Crystallography Open Database"}, "ground_state": {"method": "r²SCAN+rVV10", "program": "our DFT code", "energy_above_hull_meV_per_atom": 296, "magnetic_order": "none"}, "notes_on_the_results": {"notes": ["What a shell has below the lowest energy that is counted, as in the 2s bands of N, O and F, is left out, so its count can be short. That limit may run through a band here, so the marks and centres of H 1s may depend on it.", "The remaining notes are on the crystal's structure and ground state.", "Its volume ends 9% smaller than in the measured structure from which it began. The calculation leaves out thermal and zero-point expansion."]}, "run_times": {"this_property": ["Our DFT code, r²SCAN+rVV10 single point with density of states (34 atoms, 84 k-points, 640-point k-mesh for the density of states): 61 s on 16 vCPUs (AMD EPYC)."]}}